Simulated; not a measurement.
{"material": "amorphous SiO₂/largely crystalline HfO₂ with an oxide layer of 75% Nd and 25% Mo", "family": "dipole layers between amorphous silica and largely crystalline hafnia", "design": {"dopant": "Nd", "codopant": "Mo", "share": 25}, "added_cations_1e14_per_cm2": {"Mo": 1.81, "Nd": 5.44}, "method": "Learned potentials made this structure. NEP89 quenched the two films, and PET-MAD relaxed them, and then, with every mass set to 25 u, melted the middle of the stack at 5000 K, held it at 3200 K for 4.5 ps, cooled it to 1400 K in 9 ps and then to 100 K, and relaxed it. r²SCAN in our DFT code at 500 eV (PAW, Γ point, dipole correction) then relaxed it for up to 12 steps, towards 0.12 eV/Å. Atoms tagged 0 stayed where the potentials put them, and those tagged 2 moved as one body. The undoped stacks' and crystalline oxides' values were calculated beforehand in our DFT code, with the same PAW files. A threshold shift is the vacuum step of a blank, which is the same stack with a layer of HfO₂, less this stack's. The learned potential is poor for open 4f shells, so it melted La in place of Nd, and only the DFT relaxation tells the two apart. There Nd is trivalent, with its 4f electrons held in the core, so their levels are left out of the gap.", "check_against_measurements": "This method missed its check: for six elements, differences between mean shifts were 0.32 V off, where 0.25 was allowed and predicting no change gives 0.44. That supports a large change's direction, and not its size. The other quantities are unchecked. No measured shift was compared for Mo. No measured shift was compared for Nd.", "limits": "There is no silicon channel, gate metal or fixed charge, and the layer was put at the interface by hand. The potentials have no explicit long-range electrostatics. PET-MAD's energies favour large dipoles more than r²SCAN's do, so it probably exaggerates differences between layers. The slab's free faces can set its gap. The melt's height is fixed by an assumed volume for each oxide, which the added thickness mostly repeats.", "note": "This is one small glass. Its step scatters from glass to glass by 0.6 to 1.2 V, depending on the layer, so only the mean of many is a prediction. A state's shares are as our DFT code divides it among the atoms, and another division would give other shares.", "caution": "Some of these results are doubtful; see the notes after them.", "zero_of_the_shifts": "The blank only adds HfO₂ to HfO₂, which should shift nothing, yet its vacuum step lies 0.26 ± 0.05 V from that of the stack with no layer, for an unknown cause. So the zero of these shifts is unsure by about that much, and those from the blank were mostly more negative than the measured ones.", "threshold_shift_of_all_cells_V": {"mean": -0.444, "standard_error": 0.076, "cells": 126, "mean_from_the_stack_with_no_layer": -0.181}, "r2SCAN": {"vacuum_step_hafnia_less_silica_eV": -1.489, "slab_gap_eV": 3.24, "highest_filled_state_shares": {"O": 0.95, "Si": 0.03, "Hf": 0.01, "Nd": 0.01, "Mo": 0.0}, "lowest_empty_state_shares": {"O": 0.42, "Si": 0.0, "Hf": 0.01, "Nd": 0.02, "Mo": 0.55}, "threshold_shift_V": -0.031, "largest_force_left_eV_per_angstrom": 0.072, "dopants": {"Mo": {"effective_coordination_number": 3.87, "oxygen_bond_angstrom": 1.774, "share_of_its_oxygens_on_Si": 0.0, "share_of_its_oxygens_on_Hf": 0.25}, "Nd": {"effective_coordination_number": 5.41, "oxygen_bond_angstrom": 2.377, "share_of_its_oxygens_on_Si": 0.38, "share_of_its_oxygens_on_Hf": 0.45}}, "Si_O_Si_bridges": 43, "oxygens_on_one_Si": 10, "O_O_bonds": 0}, "structure_from_the_learned_potentials": {"cell_angstrom": [10.5, 10.5, 30.0], "elements": "O Si O Si O O O Si O O Si Si O O Si Si O Si O Si O O O O O O Si O O Si Si O Si O O O O O O O O O Si O Si Si Si Si O O O O O O O O Si Si O O O O Si Si O O Si O O O O Si O O Hf O Hf O O O O O O O Hf Hf O Hf O O O O O O O O O O O Hf O Hf O O O Hf Hf O Hf O Hf O O O O Hf O O O O O Hf Hf Hf O Hf O Hf O O O O O Hf Hf O Hf Hf Hf O Hf O Hf O Nd O O Nd O O O O Nd O O Nd O O Mo O O Mo O O Nd Nd O", "tags": "10011010111001110001011000111001110010000001100101111000100010110011111012112111111111122212211122222221211122212221212122211111222121122221112211111111111111111111111", "positions_angstrom": [[6.338, 1.592, 12.425], [8.084, 5.656, 6.64], [2.458, 1.23, 7.836], [2.981, 9.098, 16.291], [4.198, 5.955, 9.873], [4.621, 7.228, 5.545], [2.326, 3.158, 9.885], [8.967, 0.831, 7.224], [4.442, 6.847, 12.242], [5.858, 8.27, 10.536], [2.001, 3.367, 11.444], [7.81, 8.662, 6.841], [7.625, 8.585, 8.474], [8.356, 6.706, 10.549], [3.38, 6.123, 11.222], [6.667, 9.309, 9.604], [8.011, 5.58, 8.268], [2.859, 3.557, 5.807], [8.404, 7.239, 6.313], [8.797, 7.791, 11.646], [5.014, 1.647, 7.282], [0.645, 1.229, 16.014], [0.45, 3.434, 11.856], [6.356, 9.006, 6.209], [0.539, 3.223, 8.004], [4.599, 8.04, 8.008], [7.128, 1.479, 11.062], [9.371, 4.339, 10.078], [7.341, 7.714, 12.55], [5.016, 5.669, 5.959], [3.93, 6.607, 8.434], [7.392, 10.407, 10.586], [1.264, 7.366, 9.292], [6.825, 5.064, 18.686], [9.648, 1.973, 6.275], [4.716, 5.544, 7.537], [9.503, 9.024, 10.778], [10.43, 6.488, 8.992], [6.643, 5.344, 5.875], [5.637, 10.237, 8.798], [2.336, 6.854, 8.192], [2.965, 3.714, 7.418], [6.07, 1.26, 8.43], [8.603, 2.163, 11.191], [5.717, 7.99, 12.136], [10.417, 3.417, 6.486], [4.815, 8.59, 6.479], [0.945, 0.117, 14.871], [9.85, 0.458, 8.518], [2.011, 7.022, 10.801], [8.703, 3.211, 17.432], [2.542, 1.94, 12.068], [9.799, 3.526, 15.017], [3.967, 4.629, 5.212], [7.546, 1.38, 7.782], [0.984, 8.976, 9.084], [1.499, 0.61, 12.114], [3.644, 0.997, 6.694], [3.87, 9.921, 6.264], [9.304, 4.615, 6.255], [2.812, 4.736, 11.888], [1.226, 3.705, 5.503], [9.053, 5.769, 9.46], [9.339, 3.579, 11.501], [8.76, 9.914, 6.436], [3.258, 1.998, 5.447], [10.395, 10.012, 9.758], [5.242, 9.119, 13.112], [6.187, 2.091, 9.825], [8.621, 4.433, 12.647], [2.397, 9.815, 12.358], [2.073, 2.758, 8.37], [2.617, 10.403, 15.168], [3.182, 9.126, 22.966], [9.824, 1.517, 17.459], [8.467, 2.528, 21.112], [1.429, 8.012, 23.252], [5.072, 5.181, 20.731], [4.386, 9.476, 17.039], [10.318, 7.831, 19.126], [1.412, 5.293, 20.936], [6.722, 2.57, 19.217], [10.178, 5.038, 19.129], [4.871, 3.332, 17.401], [2.984, 1.177, 20.724], [3.21, 6.368, 20.644], [3.423, 10.106, 19.652], [10.18, 0.099, 24.355], [8.428, 4.196, 24.781], [4.927, 4.196, 24.788], [8.464, 0.015, 20.614], [8.431, 1.39, 24.73], [1.432, 9.45, 24.778], [6.132, 10.233, 19.45], [10.391, 0.04, 18.793], [3.013, 2.373, 19.091], [10.179, 9.126, 22.965], [8.428, 9.448, 24.78], [4.929, 6.639, 24.731], [3.181, 5.346, 24.357], [10.176, 1.349, 22.77], [3.182, 0.095, 24.357], [1.426, 6.64, 24.724], [7.863, 7.262, 16.563], [1.425, 1.392, 24.727], [10.148, 1.062, 20.702], [10.142, 6.492, 20.631], [10.237, 2.495, 19.262], [6.68, 0.097, 24.357], [3.182, 3.876, 22.966], [8.428, 2.761, 23.255], [1.828, 9.346, 17.39], [6.676, 3.877, 22.967], [3.181, 1.349, 22.775], [4.93, 9.447, 24.784], [1.389, 3.927, 19.472], [6.674, 6.6, 22.775], [5.028, 6.654, 16.898], [6.677, 9.128, 22.965], [1.428, 2.559, 21.124], [10.179, 6.598, 22.77], [8.428, 8.012, 23.254], [6.678, 5.345, 24.359], [4.818, 3.643, 19.362], [4.858, 2.215, 21.016], [1.477, 9.015, 19.361], [8.383, 7.742, 21.079], [4.792, 8.804, 18.925], [1.432, 4.198, 24.78], [3.181, 6.599, 22.773], [4.933, 1.39, 24.733], [4.931, 7.776, 21.046], [8.431, 6.637, 24.725], [8.505, 3.808, 19.406], [6.695, 6.488, 20.65], [10.18, 3.874, 22.965], [4.929, 8.009, 23.256], [1.431, 2.76, 23.253], [10.18, 5.346, 24.354], [1.473, 7.77, 21.123], [6.799, 1.169, 20.648], [8.334, 5.262, 20.819], [4.928, 2.759, 23.257], [6.678, 1.351, 22.773], [1.637, 7.8, 13.56], [1.312, 10.456, 20.907], [6.918, 4.906, 15.782], [3.182, 1.924, 16.667], [6.504, 7.569, 18.882], [0.302, 9.177, 14.798], [4.934, 1.576, 15.313], [8.208, 0.521, 17.108], [8.373, 9.102, 18.64], [2.188, 3.382, 14.684], [3.084, 7.625, 19.081], [6.737, 2.441, 16.401], [1.242, 3.698, 17.229], [0.648, 0.9, 13.466], [0.845, 4.14, 15.498], [2.93, 7.812, 15.369], [3.158, 4.889, 19.165], [6.613, 6.11, 17.11], [0.62, 5.851, 15.02], [9.855, 7.285, 12.738], [4.481, 0.677, 13.29], [8.659, 5.884, 14.285], [0.64, 0.572, 10.745]]}, "structure_after_r2SCAN": {"cell_angstrom": [10.5, 10.5, 30.0], "elements": "O Si O Si O O O Si O O Si Si O O Si Si O Si O Si O O O O O O Si O O Si Si O Si O O O O O O O O O Si O Si Si Si Si O O O O O O O O Si Si O O O O Si Si O O Si O O O O Si O O Hf O Hf O O O O O O O Hf Hf O Hf O O O O O O O O O O O Hf O Hf O O O Hf Hf O Hf O Hf O O O O Hf O O O O O Hf Hf Hf O Hf O Hf O O O O O Hf Hf O Hf Hf Hf O Hf O Hf O Nd O O Nd O O O O Nd O O Nd O O Mo O O Mo O O Nd Nd O", "tags": "10011010111001110001011000111001110010000001100101111000100010110011111012112111111111122212211122222221211122212221212122211111222121122221112211111111111111111111111", "positions_angstrom": [[6.174, 1.563, 12.374], [8.084, 5.656, 6.64], [2.458, 1.23, 7.836], [2.715, 9.334, 16.306], [4.183, 5.985, 9.887], [4.621, 7.228, 5.545], [2.324, 3.156, 9.888], [8.967, 0.831, 7.224], [4.418, 6.909, 12.251], [5.872, 8.302, 10.558], [1.987, 3.408, 11.442], [7.81, 8.662, 6.841], [7.625, 8.585, 8.474], [8.358, 6.738, 10.546], [3.366, 6.174, 11.236], [6.678, 9.327, 9.608], [8.011, 5.58, 8.268], [2.859, 3.557, 5.807], [8.404, 7.239, 6.313], [8.779, 7.815, 11.656], [5.014, 1.647, 7.282], [0.351, 1.405, 15.982], [0.427, 3.466, 11.832], [6.356, 9.006, 6.209], [0.539, 3.223, 8.004], [4.599, 8.04, 8.008], [7.068, 1.495, 11.071], [9.334, 4.342, 10.073], [7.326, 7.72, 12.569], [5.016, 5.669, 5.959], [3.93, 6.607, 8.434], [7.405, 10.437, 10.572], [1.261, 7.371, 9.29], [6.547, 5.343, 18.592], [9.648, 1.973, 6.275], [4.716, 5.544, 7.537], [9.513, 9.047, 10.799], [10.43, 6.488, 8.992], [6.643, 5.344, 5.875], [5.637, 10.237, 8.798], [2.336, 6.854, 8.192], [2.965, 3.714, 7.418], [6.07, 1.26, 8.43], [8.532, 2.199, 11.271], [5.703, 8.042, 12.162], [10.417, 3.417, 6.486], [4.815, 8.59, 6.479], [0.744, 0.316, 14.838], [9.85, 0.458, 8.518], [1.995, 7.069, 10.812], [8.451, 3.486, 17.379], [2.543, 1.996, 12.104], [9.65, 3.774, 15.014], [3.967, 4.629, 5.212], [7.546, 1.38, 7.782], [0.984, 8.976, 9.084], [1.462, 0.701, 12.13], [3.644, 0.997, 6.694], [3.87, 9.921, 6.264], [9.304, 4.615, 6.255], [2.788, 4.779, 11.876], [1.226, 3.705, 5.503], [9.045, 5.782, 9.467], [9.3, 3.612, 11.513], [8.76, 9.914, 6.436], [3.258, 1.998, 5.447], [10.404, 10.022, 9.759], [5.249, 9.188, 13.126], [6.184, 2.114, 9.803], [8.59, 4.507, 12.626], [2.346, 9.913, 12.47], [2.073, 2.758, 8.37], [2.406, 10.663, 15.201], [2.844, 9.448, 22.94], [9.514, 1.761, 17.416], [8.132, 2.855, 21.073], [1.092, 8.334, 23.226], [4.774, 5.487, 20.666], [4.093, 9.739, 17.081], [9.97, 8.141, 19.121], [1.077, 5.595, 20.909], [6.4, 2.853, 19.134], [9.868, 5.33, 19.096], [4.52, 3.634, 17.362], [2.657, 1.475, 20.698], [2.876, 6.662, 20.621], [3.101, 10.387, 19.667], [9.843, 0.421, 24.328], [8.091, 4.518, 24.754], [4.59, 4.518, 24.762], [8.137, 0.344, 20.592], [8.094, 1.712, 24.703], [1.095, 9.772, 24.752], [5.821, 10.526, 19.473], [10.075, 0.317, 18.778], [2.693, 2.634, 19.044], [9.842, 9.448, 22.939], [8.091, 9.77, 24.754], [4.592, 6.961, 24.705], [2.844, 5.668, 24.33], [9.839, 1.671, 22.744], [2.844, 0.417, 24.331], [1.089, 6.962, 24.697], [7.718, 7.56, 16.616], [1.088, 1.714, 24.701], [9.828, 1.369, 20.673], [9.814, 6.793, 20.597], [9.924, 2.78, 19.218], [6.343, 0.419, 24.331], [2.845, 4.198, 22.94], [8.091, 3.082, 23.228], [1.535, 9.605, 17.374], [6.338, 4.199, 22.941], [2.844, 1.671, 22.748], [4.593, 9.769, 24.758], [1.065, 4.209, 19.449], [6.337, 6.922, 22.749], [4.883, 6.981, 16.718], [6.34, 9.45, 22.938], [1.103, 2.866, 21.1], [9.842, 6.92, 22.744], [8.091, 8.334, 23.228], [6.341, 5.667, 24.332], [4.474, 3.941, 19.314], [4.536, 2.534, 20.986], [1.142, 9.315, 19.337], [8.045, 8.069, 21.057], [4.487, 9.09, 18.965], [1.095, 4.52, 24.754], [2.844, 6.921, 22.747], [4.596, 1.712, 24.707], [4.605, 8.085, 21.026], [8.094, 6.959, 24.698], [8.199, 4.109, 19.345], [6.38, 6.803, 20.622], [9.843, 4.196, 22.939], [4.592, 8.331, 23.23], [1.094, 3.082, 23.227], [9.843, 5.668, 24.328], [1.15, 8.075, 21.095], [6.472, 1.497, 20.62], [8.008, 5.576, 20.758], [4.591, 3.081, 23.231], [6.341, 1.673, 22.747], [1.48, 7.966, 13.552], [0.985, 10.768, 20.892], [6.781, 5.154, 15.724], [2.93, 2.125, 16.634], [6.206, 7.865, 18.853], [0.146, 9.36, 14.713], [4.75, 1.733, 15.362], [7.858, 0.817, 17.164], [8.03, 9.421, 18.695], [2.067, 3.485, 14.739], [2.774, 7.902, 19.064], [6.414, 2.759, 16.508], [1.033, 3.944, 17.227], [0.53, 1.069, 13.405], [0.725, 4.334, 15.484], [2.708, 8.054, 15.384], [2.828, 5.171, 19.161], [6.44, 6.405, 17.022], [0.529, 6.034, 14.966], [9.821, 7.31, 12.762], [4.404, 0.701, 13.398], [8.601, 5.931, 14.26], [0.669, 0.589, 10.726]]}, "notes_on_the_results": {"known_limit": "Where our DFT code holds a lanthanide's 4f shell in the core, it uses pslibrary's PAW files with an added f projector. That projector was set by agreement with VASP, so a repeat in VASP isn't wholly independent. "}, "run_times": ["melt and quench of 2 cells with the learned potential PET-MAD, 64 runs (167 atoms): 3,159 to 6,174 s each on 4 vCPUs (AMD EPYC).", "r²SCAN relaxation in our DFT code, 128 runs (167 atoms): 173 to 892 s each on 16 vCPUs (AMD EPYC, Intel Xeon).", "HSE06 single point in our DFT code, 4 runs (167 atoms): 528 to 905 s each on 16 vCPUs (AMD EPYC)."]}